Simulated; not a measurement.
{"title": "A matched pair for the selective deposition of Mo: MoCl₅, with no inhibitor, on Mo(110) and on ZnO", "precursor": "MoCl₅ [molybdenum pentachloride]", "co-reactant": "H₂ [hydrogen]", "series": ["Selective deposition: each precursor, with no inhibitor, on two surfaces. The first is bare Mo(110), and the second is hydroxylated wurtzite ZnO(0001), with 5.6 bridging OH per nm²", "Selective deposition: MoCl₅ [molybdenum pentachloride], with no inhibitor, on two surfaces. The first is bare Mo(110), and the second is each member in turn"], "method": "Plane-wave PAW DFT, on periodic slabs. Learned potentials quenched any glass and proposed the poses and paths, and r²SCAN+rVV10 refined the lowest, so it gives the structures, bond lengths and charges. The other functionals' energies are single points on those structures, with hybrids only where the slab has a gap. A lower pose or path may exist, and only a few sorts of first reaction were searched.", "known_errors": "Such calculations failed our test of whether they predict a measured selectivity. A kinetic rule, which we fixed beforehand, turned their energies into a call of growth on one surface, on the other, or with no selectivity. It was right for 22 of 50 published cases (44%), where always saying “no selectivity” is right for 25. Of the 25 selective cases it got 6 and had 3 backwards, and it called 9 of the other 25 selective. Where all the functionals agreed it was right for 19 of 38. On 24 further cases it got 11, as does that same guess. This tests the slabs, the energies and that rule together, and says nothing of any one energy's accuracy. The simpler comparisons of rates that are given here weren't tested themselves, and neither they nor the methods' agreement should be read as a forecast of whether or where a film grows. Each surface is one small, ideal patch, which is taken to stay as it is. A rate is that of the most reactive site that was found, however scarce, so a face with few such sites can seem as reactive as one with many. Steps, grain boundaries, dirt, later reactions, the precursor's decomposition in the gas and the growth of nuclei are left out, so a ratio of first steps' rates isn't a film's selectivity. This method's transition states missed our check against measurements: r²SCAN+rVV10 put 18 of 19, mostly of small molecules on silicon and metals, lower against the gas than experiments do, and was off by 0.38 eV on average (76% of their mean size, or 3.7 decades in a rate at 250 °C), and rev-vdW-DF2 by 0.30 eV (59%). A second check judged r²SCAN+rVV10's mean errors by pass marks that we fixed beforehand. Its measurements are mostly of small molecules, and its desorptions mostly of weakly bound ones, near 200 K. The 55 free-energy barriers to desorption from metals were 22% off, mostly too high, which passes, but is no better than guessing one value for all (rev-vdW-DF2 was 30% off, mostly too low, and misses). Without Au and Ag r²SCAN+rVV10's error is 32%, which would miss. The 31 on bare oxides and graphite were 18% off, which passes (rev-vdW-DF2 was 29% off, and misses). The 20 prefactors of desorption were 1.5 decades off, mostly too high, which only just passes, but is no better than guessing one value for all. The 16 free-energy barriers to a first reaction on metals were 26% off, mostly too low, which misses (rev-vdW-DF2 was 26% off, mostly too low, and misses). The 14 free-energy barriers to a layer's decomposition on metals were 51% off, mostly too high, which misses, and is no better than guessing one value for all (rev-vdW-DF2 was 50% off, and misses). The worst was four times too high, in a perfect layer that left its fragments no free site, and 3 more layers gave no value. The 10 chances that a precursor reacts at a collision were 4.2 decades off, too high in 8, which misses, and is no better than guessing one value for all (rev-vdW-DF2 was 4.0 decades off, too high in 8, and misses). About half of those references are our estimates from the dose that saturates a face, whereas the calculation is for its best site. The 12 chances that H₂ or CH₄ reacts at a collision with a metal were 1.6 decades off, too high in 12, which passes (rev-vdW-DF2 was 1.0 decades off, too high in 10, and passes). The 43 full layers' densities were 27% off, which misses. On metals the outcome was right for 42 of 43 molecules that react on heating, and 18 of 27 that leave whole, which misses. Another 5 of its slowest cases hadn't ended. No rate was checked for a precursor of Mo, Ru or Hf, on a native oxide, or for any precursor on a layer.", "definitions": "Energies are electronic ones, in eV, with no zero-point term. A binding energy, a top and a reaction energy count from the surface and the molecule apart, and are negative where they lie lower. A reaction's top is its highest saddle, or what stands in for one, and its products may lie higher still. Its barrier is that top above the whole molecule's bound state, as it's given. No barrier was searched between that state and the gas or a path's start, so the desorption barrier is taken as the binding's size. A reaction's values are those of the site where its path was followed, and its product may lie lower at another. A table of the fastest reaction's rates takes each method's own fastest at each temperature. A star marks what is bound to the surface, and ·H a molecule or ligand that has taken up a hydrogen.", "rates": {"about": "Rates are by transition-state theory, from each named method's energies on r²SCAN+rVV10's structures, with a value for each temperature. The spread is the range of the methods' logarithms. rev-vdW-DF2 and optB88-vdW are close kin, so their agreement shows little. Gases are ideal, with their translation, rigid rotation, symmetry number and spin. Calculated vibrations are r²SCAN+rVV10's harmonic ones, of the whole molecule and of the surface's light atoms that it engages. A small imaginary one counts as real, and any under 50 cm⁻¹ is raised to that. Estimated vibrations come from a rule of ours, which turns a gas's rigid motions into soft vibrations and is fitted to calculated ones, so their prefactors are only typical ones. On 919 calculated states, most of them outside that fit, it misses the free energy's thermal part by 12% on average (about 13-fold in a rate at 280 °C), and by far more with bulky ligands, so it's shifted to match a like calculated state where there is one. Every site is taken to cover 0.2 nm², to match the calculated one, to ignore its neighbours and to trap each molecule that strikes it while it's empty. Desorption follows from that by detailed balance. “At once” marks a constant over kT/h, about 10¹³ s⁻¹, where this theory fails and no spread is given. A reaction's rate is how fast an unreacted site is converted for good, if that were its only reaction. A product can fall back until its by-product leaves, or until a further step uses it up, which is assumed to take a second. Only the time that a site spends unreacted is counted, so a rate can exceed that step's. A reaction with no barrier, whose product lies below the bound molecule, is taken straight from the gas, with no wait as that molecule, so its rate is an upper limit. An H atom that splits off an arriving molecule on a metal is assumed not to return. The rate includes the wait for a molecule, so it can't exceed the collisions, and methods that all reach that limit may still differ on the barrier. Tunnelling, other conformers and a weakly bound molecule's free gliding are left out, so the spread isn't the whole error. These are single steps on an ideal face, and not rates of growth.", "celsius": [250, 400, 550], "pressures_Pa": {"precursor": 10, "co-reactant": 100}}, "surfaces": {"Mo(110)": {"is": "bare Mo(110)", "work_function_eV": {"r²SCAN+rVV10": 4.74}}, "ZnO": {"is": "hydroxylated wurtzite ZnO(0001), with 5.6 bridging OH per nm²", "note": "The slab is undoped, so the field of the crystal's spontaneous polarisation isn't screened by carriers.", "slab's_band_edges_from_the_vacuum_eV": {"r²SCAN+rVV10": {"highest_filled": -4.23, "lowest_empty": -2.67}, "HSE06-D3(BJ)": {"highest_filled": -4.99, "lowest_empty": -2.13}}}}, "precursor_on_the_clean_surfaces": {"Mo(110)": {"cell": "1.12 nm², 64 atoms before the gas, 3×3 k-points and 510 eV", "doubts": ["Some of these results are doubtful; see the notes after them."], "whole_molecule": {"held_by": "4 bonds between its Mo and the face's Mo and 8 bonds between its Cl and the face's Mo", "shortest_distances_Å": {"its Mo to the face's Mo": 2.58, "its Cl to the face's Mo": 2.41}, "its_most_stretched_bond": "Mo–Cl, by 16%", "bader_charge_of_the_bound_molecule_e": -1.8, "binding_energy_eV": {"r²SCAN+rVV10": -6.78, "rev-vdW-DF2": -6.31, "optB88-vdW": -6.23, "spread": "0.55 eV (8%)"}, "vibrations": "calculated", "desorption": {"log10_prefactor_per_second_at_400_C": 17.4, "log10_rate_constant_per_second": {"r²SCAN+rVV10": [-46.6, -32.3, -23.3], "rev-vdW-DF2": [-42.0, -28.8, -20.4], "optB88-vdW": [-41.3, -28.2, -19.9], "spread": [5.3, 4.1, 3.4]}}}, "fastest_reaction_by_r²SCAN+rVV10_at_400_C": {"equation": "MoCl₅ → MoCl₄* + Cl*", "doubts": ["Some of these results are doubtful; see the notes after them."], "sort": "scission of its Mo–Cl bond", "bader_charge_of_the_gas's_atoms_at_its_end_e": -2.19, "reaction_energy_eV": {"r²SCAN+rVV10": -7.56, "rev-vdW-DF2": -6.98, "optB88-vdW": -6.85, "spread": "0.71 eV (9%)"}, "vibrations": "calculated", "notes_on_the_results": {"doubts": ["No barrier was found on the path to its product, so its rate is an upper limit."]}}, "log10_rate_of_the_fastest_reaction_per_site_per_second": {"r²SCAN+rVV10": [4.1, 4.1, 4.0], "rev-vdW-DF2": [4.1, 4.1, 4.0], "optB88-vdW": [4.1, 4.1, 4.0], "spread": [0.0, 0.0, 0.0]}, "notes_on_the_results": {"doubts": ["The search for poses also met a reacted state (MoCl₅ → MoCl₃* + Cl* + Cl*) at about -7.7 eV in r²SCAN+rVV10, below the bound molecule and every product on the surface that is given. No path to it is given, so the molecule may be held more firmly than these values and rates suggest."]}}, "ZnO": {"cell": "1.08 nm², 114 atoms before the gas, 1×1 k-points and 540 eV", "doubts": ["Some of these results are doubtful; see the notes after them."], "whole_molecule": {"held_by": "1 bond between its Mo and the face's O, 2 bonds between its Cl and the face's Zn and 1 hydrogen bond between its Cl and the face's H", "shortest_distances_Å": {"its Mo to the face's O": 1.72, "its Cl to the face's Zn": 2.31, "its Cl to the face's H": 2.28}, "its_most_stretched_bond": "Mo–Cl, by 16%", "bader_charge_of_the_bound_molecule_e": -0.58, "binding_energy_eV": {"r²SCAN+rVV10": -4.81, "rev-vdW-DF2": -4.34, "optB88-vdW": -4.54, "HSE06-D3(BJ)": -5.26, "ωB97M-V": -5.01, "spread": "0.92 eV (19%)"}, "vibrations": "calculated", "desorption": {"log10_prefactor_per_second_at_400_C": 17.7, "log10_rate_constant_per_second": {"r²SCAN+rVV10": [-27.2, -17.2, -10.8], "rev-vdW-DF2": [-22.6, -13.6, -7.9], "optB88-vdW": [-24.5, -15.1, -9.1], "HSE06-D3(BJ)": [-31.5, -20.5, -13.6], "ωB97M-V": [-29.1, -18.6, -12.0], "spread": [8.9, 6.9, 5.7]}}}, "fastest_reaction_by_r²SCAN+rVV10_at_400_C": {"equation": "MoCl₅ → MoCl₃* + Cl* + Cl*, in which further bonds part too", "doubts": ["Some of these results are doubtful; see the notes after them."], "sort": "scission of its Mo–Cl bond", "lengths_at_its_top_Å": {"Mo–Cl, parting": 3.53, "Mo–O, forming": 5.42, "Cl–Zn, forming": 4.51}, "bader_charge_of_the_gas's_atoms_at_its_end_e": -0.8, "reaction_energy_eV": {"r²SCAN+rVV10": -5.96, "rev-vdW-DF2": -5.32, "optB88-vdW": -5.52, "HSE06-D3(BJ)": -6.46, "spread": "1.14 eV (19%)"}, "vibrations": "calculated", "log10_prefactor_per_second_at_400_C": 13.2, "notes_on_the_results": {"doubts": ["Bonds other than its own changed too, and the energies include that.", "A path with a saddle 0.39 eV lower was passed over, for its poorer product or its other stages.", "Its reaction energy is that of a lower form of the product, to which no way was calculated."]}}, "log10_rate_of_the_fastest_reaction_per_site_per_second": {"r²SCAN+rVV10": [4.1, 4.1, 4.0], "rev-vdW-DF2": [4.1, 4.1, 4.0], "optB88-vdW": [4.1, 4.1, 4.0], "HSE06-D3(BJ)": [4.1, 4.1, 4.0], "spread": [0.0, 0.0, 0.0]}, "other_reactions": [{"equation": "O–H* + MoCl₅ → O–MoCl₄* + HCl", "doubts": ["Some of these results are doubtful; see the notes after them."], "r²SCAN+rVV10": {"reaction_energy_with_the_by_product_in_the_gas_eV": -2.87}, "notes_on_the_results": {"doubts": ["A stretch of its way has no located saddle, and a higher one may lie there.", "Its saddle is very loose, or another motion's."]}}], "notes_on_the_results": {"doubts": ["The face has rearranged under the bound molecule, in that 7 of its Zn–O and 1 of its O–H bonds parted. The binding includes that, and no barrier to it was searched for."]}}}, "co_reactant_on_the_clean_surface": {"Mo(110)": {"cell": "1.12 nm², 64 atoms before the gas, 3×3 k-points and 510 eV", "whole_molecule": {"held_by": "2 bonds between its H and the face's Mo", "shortest_distances_Å": {"its H to the face's Mo": 1.88}, "its_most_stretched_bond": "H–H, by 17%", "bader_charge_of_the_bound_molecule_e": -0.17, "binding_energy_eV": {"r²SCAN+rVV10": -0.5, "rev-vdW-DF2": -0.4, "optB88-vdW": -0.35, "spread": "0.15 eV (30%)"}, "vibrations": "calculated", "desorption": {"log10_prefactor_per_second_at_400_C": 14.4, "log10_rate_constant_per_second": {"r²SCAN+rVV10": [10.2, 11.2, 11.7], "rev-vdW-DF2": [11.1, 11.9, 12.3], "optB88-vdW": [11.6, 12.3, 12.6], "spread": [1.4, 1.1, 0.9]}}}, "fastest_reaction_by_r²SCAN+rVV10_at_400_C": {"equation": "H₂ → H* + H*", "doubts": ["Some of these results are doubtful; see the notes after them."], "sort": "scission of its H–H bond", "lengths_at_its_top_Å": {"H–H, parting": 1.06}, "bader_charge_of_the_gas's_atoms_at_its_end_e": -0.98, "barrier_eV": {"r²SCAN+rVV10": 0.05, "rev-vdW-DF2": 0.07, "optB88-vdW": 0.08, "spread": "0.03 eV"}, "top_eV": {"r²SCAN+rVV10": -0.45, "rev-vdW-DF2": -0.34, "optB88-vdW": -0.27, "spread": "0.18 eV (40%)"}, "reaction_energy_eV": {"r²SCAN+rVV10": -1.62, "rev-vdW-DF2": -1.41, "optB88-vdW": -1.33, "spread": "0.29 eV (18%)"}, "vibrations": "calculated", "log10_prefactor_per_second_at_400_C": 13.0, "notes_on_the_results": {"doubts": ["By r²SCAN+rVV10 at 400 °C its H could return within a second, so its rate holds only if that H is carried off."]}}, "log10_rate_of_the_fastest_reaction_per_site_per_second": {"r²SCAN+rVV10": [6.2, 6.2, 6.1], "rev-vdW-DF2": [6.2, 6.1, 6.0], "optB88-vdW": [6.2, 6.0, 5.9], "spread": [0.0, 0.2, 0.2]}}}, "comparison": {"about": "These are calculated steps on ideal slabs, and no forecast of whether or where a film grows, even where the methods agree. A rule that we built on such steps called 22 of 50 published cases of selective deposition rightly (44%), where always saying “no selectivity” gets 25. What follows comes from the same states as the rates above. The precursor's uptake is how often an empty site gains it for at least a second. Where the bound molecule stays that long, every collision is assumed to count, less any that a calculated saddle before that state turns back. Otherwise it's the collisions times the chance of its likeliest reaction that leaves its central atom there. It has a range where a product can fall back or carry that atom off, or where the whole molecule, if it ignored its neighbours, would fill most sites but leaves within a second, as the further step that uses that state up takes a second or no time. Where r²SCAN+rVV10 has a by-product leave within that second, its calculated exit is the further step, and gives no range.", "log10_of_the_precursor's_uptake_on_Mo(110)_over_that_on_ZnO": {"r²SCAN+rVV10": [0.0, 0.0, 0.0], "rev-vdW-DF2": [0.0, 0.0, 0.0], "optB88-vdW": [0.0, 0.0, 0.0], "spread": [0.0, 0.0, 0.0]}, "at_400_C": "By r²SCAN+rVV10, on Mo(110) the precursor binds by 6.8 eV and stays, and is assumed to be taken up at every collision, which is an upper limit, as any barrier on its way in is left out. On ZnO the precursor binds by 4.8 eV and stays, and is assumed to be taken up at every collision, which is an upper limit, as any barrier on its way in is left out. On ZnO the face has to rearrange to reach its bound state. Its calculated uptake is within tenfold on the two by all 3 methods. It's over 1 s⁻¹ on both by all 3 methods."}, "run_times": {"about": "Measured hours of all the calculations that this pair draws on, most of which other records share. A card is a GPU.", "programs": ["dft", "dft", "PET-MAD-S 1.6.0", "simple-dftd3 1.7"], "r²SCAN+rVV10": {"core_hours": 523.94}, "rev-vdW-DF2": {"core_hours": 16.75}, "optB88-vdW": {"core_hours": 15.94}, "HSE06-D3(BJ)": {"core_hours": 22.93}, "ωB97M-V": {"core_hours": 13.57, "card_hours": 0.01}, "searches, and other runs": {"core_hours": 68.23, "card_hours": 0.11}}}